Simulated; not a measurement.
{"formula": "Ag2Zr(SeO3)2F2", "space_group": "Cmce", "property": "point defect", "of": {"defect": "V on Zr's site"}, "method": {"name": "r²SCAN supercell at one k-point, searched from several starting structures in PBEsol, relaxed in VASP, given its energies by single points in our DFT code, corrected for its size, and set against HSE06's band edges", "program": "VASP 6.6.1 for the supercells' structures, with our DFT code for their energies, our DFT code for the band edges and the permittivity, and pydefect 0.10.1 for the correction", "known_error": "Twenty-nine levels of Ti to Cu, nearly all in tetrahedral semiconductors, were 0.2 eV from measured ones on average, but both in gaps of over 3.5 eV were 0.8 too high; formation energies were 0.5 eV off for Schottky and Frenkel pairs, nearly all in halides, and a like calculation of neutral oxygen vacancies was 0.8 eV off. All those tests but the oxygen vacancies' had VASP's energies for the supercells, and not our DFT code's. The cells weren't relaxed again in our DFT code, which would usually change the energies only slightly. A capture's relaxation and emission peak are more sensitive to that."}, "notes": ["Charges from +1 to −3 were calculated, in a supercell of 104 atoms whose images lie 9.7 Å apart. There, at one mean-value k-point, away from Γ, VASP relaxed 29 defect structures with PBEsol, and then, with r²SCAN, the best at each charge that the defect held. A relaxation stops, often at its first step in the second functional, once it is predicted to gain under 4 meV more in the first or 8 meV in the second, and that gain is counted. One that runs out of steps may have up to 50 meV left. The size correction (after Kumagai and Oba) uses a static permittivity of 8.8 to 10.7 by axis.", "The remaining notes are on the crystal's structure and ground state.", "r²SCAN puts Cu's and Ag's filled d levels too high, so such a compound's gap is typically 0.8 to 1.5 eV too narrow, and can close."], "caution": "Some of these results are doubtful; see the notes after them.", "structure": {"cell": {"a": 7.404, "b": 31.432, "c": 6.29}, "sites": [["Ag", "8d", 0.2204, 0, 0], ["Ag", "8e", 0.25, 0.2328, 0.25], ["Zr", "8e", 0.25, 0.1193, 0.25], ["Se", "8f", 0, 0.0756, 0.6623], ["Se", "8f", 0, 0.182, 0.8721], ["O", "8f", 0, 0.0243, 0.7364], ["O", "8f", 0, 0.2353, 0.9161], ["O", "16g", 0.183, 0.0741, 0.491], ["O", "16g", 0.1823, 0.1685, 0.0259], ["F", "8f", 0, 0.0933, 0.1215], ["F", "8f", 0, 0.1453, 0.3869]], "relaxed_in": "r²SCAN", "starting_structure": "a measured one from the Crystallography Open Database"}, "values": {"host_band_gap_eV": 3.75, "stable_charges": [1, 0, -1], "transition_levels": [{"charges": "+1/0", "above_valence_band_eV": 0.76, "below_conduction_band_eV": 3.0}, {"charges": "0/-1", "above_valence_band_eV": 1.57, "below_conduction_band_eV": 2.18}], "formation_energy_with_fermi_level_at_valence_band_top_eV": {"+1": 0.96, "0": 1.71, "-1": 3.29, "-2": 7.06, "-3": 11.59}, "formation_energy_with_fermi_level_in_mid_gap_eV": 1.41, "growth_for_these_energies": {"chemical_potentials_from_elements_at_0_K_eV": {"V": -6.1, "Zr": -9.65}, "in_equilibrium_with": ["solid ZrF₄ from the Materials Project", "solid Zr(SeO₃)₂ (structure by analogy)", "solid AgSe₂ (structure by analogy)", "solid Ag₂Se from the Materials Project", "solid AgVO₂(SeO₃) from the Materials Project"]}, "unpaired_electrons": {"+1": 0, "0": 1, "-1": 2}, "capture_of_a_carrier": {"charge_before": 0, "captures": "electron", "zero_phonon_line_eV": 2.18, "relaxation_energy_eV": 1.12, "mean_phonon_energy_meV": 56, "huang_rhys_factor": null, "classical_barrier_to_nonradiative_capture_eV": 0.25, "emission_peak_if_radiative_eV": 1.06, "emission_width_at_300_K_eV": 0.66}}, "ground_state": {"method": "r²SCAN", "program": "our DFT code", "energy_above_hull_meV_per_atom": 0, "magnetic_order": "none"}, "notes_on_the_results": {"notes": ["Aligned by the mean electrostatic potential, HSE06's valence-band top lies 0.83 eV below r²SCAN's, and its conduction-band bottom 0.44 eV above r²SCAN's, whose gap is 2.48 eV with the supercell's settings. Unless it is said below, a deep level stays put while those edges move, so its depth changes by that edge's shift.", "The formation energies and levels are from single points in our DFT code with r²SCAN, at the same k-point, on the structures that VASP relaxed: the perfect cell's and the defect's at charges of +1, 0, −1, −2 and −3. The elements' energies are our DFT code's too, as the chemical potentials are. The structures, the spins, the orbitals that decide which states count and the relaxation that follows a capture are VASP's. So are r²SCAN's own gap and band edges above, and the energy by which the perfect crystal traps a carrier, which therefore compares only roughly with the energies here.", "At a charge of +1, it has 4 O at 1.86 to 1.91 Å and 4 F at 2.16 to 2.22 Å, where Zr had 4 O at 2.14 Å and 4 F at 2.19 Å. At a charge of 0, with one unpaired electron and 86% of the atoms' spin on one V, it has 4 O at 1.99 Å and 4 F at 2.13 to 2.16 Å, where Zr had 4 O at 2.14 Å and 4 F at 2.19 Å. At a charge of −1, with two unpaired electrons and 95% of the atoms' spin on one V, it has 4 O at 2.04 to 2.13 Å and 3 F at 2.06 to 2.10 Å, where Zr had 4 O at 2.14 Å and 4 F at 2.19 Å (of which 1 F is now 2.76 Å away).", "By these energies the crystal can't form from F₂ and O₂ at 1000 K and 1 bar (−1.09 eV for F and −1.10 eV for O), so the growth that needs the least of those gases is taken, whether or not it is the best.", "At a charge of 0 the defect can capture an electron from the conduction-band bottom, which frees 2.18 eV. The atoms then move, by 6.7 amu^½ Å in mass-weighted distance, and give 1.12 eV to phonons, so the emission peaks at 1.06 eV. Of that relaxation, 0.24 eV is the correction for the cell's size, mostly for the ions' polarisation beyond it. The motion and its forces are only those within the cell. By the forces that set off that motion, the phonons' mean energy is 56 meV, and so the Huang–Rhys factor is 20. That makes the band 0.59 eV wide at half its height in the cold, and 0.66 eV at 300 K. The two states' parabolas cross 0.25 eV up, which is the classical barrier to capture without light. Any error in HSE06's gap passes into these energies. Stiff modes rule the phonons' mean energy, and far softer ones the atoms' motion, so that Huang–Rhys factor can't be trusted. This isn't the light of a transition within V's own d or f shells, which wasn't calculated. The electron is taken from its band's edge, though by this method it first traps itself in this crystal, by perhaps 0.20 eV, which would lower the zero-phonon line by as much. In our tests in GaN, this method's emission peaks were 0.15 to 0.9 eV too low.", "At a charge of −2 at least one starting structure didn't settle, or rearranged the whole cell, and is left out. Where V has a partly filled d or f shell, its levels are less sure, since r²SCAN misplaces such a shell.", "With the Fermi level less than 0.47 eV below the conduction-band bottom its energy is below zero, so it would form until it had pushed the Fermi level back.", "At a charge of −3, where it isn't stable, the last carriers may be the band's own, which only so small a cell holds near the defect. The level (+1/0) lies inside r²SCAN's own valence band, and would leave the gap if it moved with that edge to HSE06's. By this method, the last hole at a charge of +1 is bound hardly more deeply, if at all, than one that traps itself in the perfect crystal, which gains 0.61 eV with its self-interaction avoided. So it may belong or pass to the host, and that charge may not be stable. Only the nearest neighbours are listed, so longer bonds may be left out. HSE06 often makes so wide a gap too narrow, by a few tenths of an eV or, in the widest, by over 2 eV, so levels may lie further from one edge or both than is given, and one just inside the true gap may be missed. The edges' error also passes into the formation energies of charged states, and of those with a shallow or localised carrier."]}, "run_times": {"this_property": ["Our DFT code, r²SCAN single point (52 atoms, 12 k-points): 22 s on 4 vCPUs (AMD EPYC).", "Our DFT code, HSE06 single point (52 atoms, 12 k-points): 2.9 min on 32 vCPUs (AMD EPYC).", "Our DFT code, r²SCAN single point with band energies (52 atoms, 32 k-points, bands at 4 k-points): 14 s on 16 vCPUs (AMD EPYC).", "Our DFT code, r²SCAN DFPT Γ-point phonons, permittivity and Born charges with their ground state (52 atoms, 32 k-points, further k-points of its own for the field's response): 7.3 min on 16 vCPUs (AMD EPYC).", "pydefect, finite-size charge corrections, 31 runs: 2 to 4 s each on 4 vCPUs, summing to 75 s.", "Our DFT code, r²SCAN single point, 6 runs (104 atoms, 1 k-point): from 51 s to 3.6 min (spin-polarised, charged cell) on 4 vCPUs (Intel Xeon), summing to 15 min.", "Its runs, timed or not, include those on the perfect crystal, and any on an element, but not those behind its hull of competing phases."]}}